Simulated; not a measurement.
{"formula": "BaAgBi3", "space_group": "Pmn2_1", "property": "electric field gradients and quadrupole couplings", "method": {"name": "r²SCAN+rVV10", "program": "dft", "known_error": "In our tests on 74 crystals, 83 quadrupole couplings of various elements lay typically 10% from the measured ones, and within 25% four times in five, though small ones can be far off."}, "notes": ["The gradients are for atoms at rest. Vzz is the tensor's principal value of largest size. A coupling is the size of eQVzz/h, for the isotope's tabulated quadrupole moment Q (Stone, IAEA, INDC(NDS)-0833, 2021, and for Bi arXiv:2503.19488). A site's number counts its element's sites in the structure's order. The gradients are calculated with harder PAW data than usual, which can change the gradients at elements other than Bi by about a tenth.", "Spin–orbit coupling is left out, which can move the gradients at and beside Bi. In our tests it moved some heavy elements' by next to nothing, and Bi's in Bi₂Se₃ by over half."], "caution": "Some of these results are doubtful; see the notes after them.", "structure": {"cell": {"a": 6.847, "b": 6.914, "c": 6.891}, "sites": [["Ba", "2a", 0, 0.2326, 0], ["Ag", "2a", 0, 0.6283, 0.3222], ["Bi", "2a", 0, 0.9133, 0.6207], ["Bi", "4b", 0.2451, 0.2912, 0.479]], "relaxed_in": "r²SCAN+rVV10", "starting_structure": "a calculated one from the Alexandria database"}, "values": {"sites": {"Ba": {"Vzz_1e21_V_per_m2": 5.46, "asymmetry": 0.72, "isotope": "137Ba", "quadrupole_coupling_size_MHz": 31.2, "highest_NQR_line_MHz": 16.9}, "Ag": {"Vzz_1e21_V_per_m2": 3.33, "asymmetry": 0.71}, "Bi1": {"Vzz_1e21_V_per_m2": -81.9, "asymmetry": 0.93, "Vzz_axis": "towards a neighbouring Ag", "isotope": "209Bi", "quadrupole_coupling_size_MHz": 836, "highest_NQR_line_MHz": 129}, "Bi2": {"Vzz_1e21_V_per_m2": 48.5, "asymmetry": 0.44, "Vzz_axis": "at 64° to its shortest bond (to Ag)", "isotope": "209Bi", "quadrupole_coupling_size_MHz": 495, "highest_NQR_line_MHz": 81.1}}}, "ground_state": {"method": "r²SCAN+rVV10", "program": "dft", "energy_above_hull_meV_per_atom": 93, "magnetic_order": "none"}, "notes_on_the_results": {"notes": ["By Löwdin's projections, Bi1's p orbital along the axis of Vzz holds 1.34 electrons, and the two across it 0.97 each on average; Bi2's p orbital along the axis of Vzz holds 0.97 electrons, and the two across it 1.22 each on average. These counts move charge from anions to cations, so they compare only between sites with like neighbours, and to about 0.03 electron. In our tests such counts followed large changes of a gradient, but not always those of about 10%.", "At Ba and Ag, a coarser mesh of k-points may change the gradient by up to a quarter, or by 0.04 × 10²¹ V/m² where it is small.", "Where the asymmetry is near 1, Vzz's sign and axis say little."]}, "run_times": {"this_property": ["r²SCAN+rVV10 single point with electric field gradients, 2 runs (10 atoms, 800 eV cutoff): 1.7 min (588 k-points) and 3.0 min (1,200 k-points) on 16 vCPUs.", "r²SCAN+rVV10 single point (10 atoms, 250 k-points): 27 s on 16 vCPUs (AMD EPYC).", "Together these used 81 vCPU-minutes."]}}